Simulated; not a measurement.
{"formula": "Ba2Au3Sn", "space_group": "Imm2", "property": "optical response and colour of a metal", "method": {"name": "r²SCAN", "program": "dft", "known_error": "In our tests on 21 metals, its reflectance near 633 nm missed the measured one by 4 percentage points in the median, but by 19 to 28 in copper, TiN and AuAl₂, and in an earlier test by 38 in VN."}, "notes": ["The spectrum is that of independent particles, without local fields or spin–orbit coupling. The free electrons' damping isn't calculated, but taken as 0.1 eV. The transitions between bands are smeared by 0.1 eV, and their lifetimes, which would smooth peaks and dips, are left out.", "A reflectance is a flat surface's at normal incidence, and the colour is that of its mirror reflection in daylight. They and ε are means over polarisations. The film is free-standing and has that mean ε, and the sunlight is AM1.5G. The sphere is far smaller than the wavelength, and a value for a range is a mean over photon energy. The dip is the lowest clear local minimum from 390 to 750 nm, and its place is only rough.", "r²SCAN puts the filled d bands of Au too high, so any transitions from them begin too low, in a true metal by some tenths of an eV.", "The lowest plasmon is taken as the first energy at which ε₁ rises through zero with an ε₂ under 2, or under 5 if that zero is sharp."], "structure": {"cell": {"a": 4.722, "b": 4.663, "c": 16.603}, "sites": [["Ba", "2a", 0, 0, 0], ["Ba", "2b", 0, 0.5, 0.2372], ["Au", "2a", 0, 0, 0.4075], ["Au", "2a", 0, 0, 0.5751], ["Au", "2b", 0, 0.5, 0.6666], ["Sn", "2b", 0, 0.5, 0.8338]], "relaxed_in": "r²SCAN", "starting_structure": "a calculated one from the Alexandria database"}, "values": {"unscreened_plasma_energy_of_free_electrons_eV": 2.81, "least_unscreened_plasma_energy_over_polarisations_eV": 2.3, "polarisation_of_plasmon_and_onset": "along b", "lowest_plasmon_eV": null, "interband_onset_eV": null, "reflectance_percent": {"450 nm": 48, "550 nm": 45, "633 nm": 47, "650 nm": 48}, "permittivity_at_633_nm": {"ε1": -1.6, "ε2": 12}, "dip_in_reflectance": {"wavelength_nm": 570, "reflectance_percent": 44}, "interband_ε2": {"0.5 eV": 44, "0.75 eV": 29, "1 eV": 27, "1.25 eV": 17, "1.5 eV": 15, "2 eV": 12, "3 eV": 6.7, "5 eV": 6.6}, "plasmonic_quality_−ε1/ε2_at_633_nm": 0.13, "colour_CIELAB": {"L*": 73, "a*": 1, "b*": -2, "C*": 2}, "sunlight_absorbed_by_an_opaque_piece_percent": 49, "daylight_through_a_10_nm_film_percent": 38, "width_of_hyperbolic_range_eV": 0.0, "absorption_of_a_small_sphere_in_water_um2_per_um3": {"400 to 700 nm": 26, "700 to 1350 nm": 8.7}, "mean_interband_ε2_from_800_to_2500_nm": 25}, "ground_state": {"method": "r²SCAN", "program": "dft", "energy_above_hull_meV_per_atom": 53, "magnetic_order": "none"}, "notes_on_the_results": {"notes": ["The free electrons' plasma energy is 2.81 eV (2.3 along a, 3.5 along b and 2.5 along c). The plasmon is given for light polarised along b, where the crystal conducts best. That polarisation's ε₁ first rises through zero at 1.44 eV, but with an ε₂ of 9.2 that is too damped to count as a plasmon. That polarisation has no plasmon up to 19 eV. By axis, the lowest plasmons are: none under 8 eV (a zero at 0.38 eV is too damped) along a, none under 8 eV (a zero at 1.44 eV is too damped) along b and 7.73 eV (a zero at 0.68 eV is too damped) along c.", "Up to 8 eV, the mean ε₂ of the transitions between bands has a local peak of 6.8 at 5.1 eV. For light polarised along b, the ε₂ of the transitions between bands is already over 1 at 0.3 eV, the lowest energy that is looked at, so no onset is given.", "At 633 nm, by axis, ε is 1.6 + 14i along a, 1.5 + 7.8i along b and −7.8 + 15i along c. Depending on the polarisation, it reflects 46% along a, 35% along b and 62% along c, a contrast of 27 points.", "Between 0.5 and 5 eV, a small sphere of it in water absorbs with its most prominent peak at 3.59 eV, where its cross-section for each volume is 50 μm² per μm³ and ε is −0.63 + 4.8i for the polarisation that absorbs most. By 5 eV that cross-section has risen further, to 61. The sphere's plasmon needs ε₁ near −3.5 and a small ε₂.", "From 1.22 eV to 3.01 eV, ε₁ is negative for one polarisation and positive for another, and that is the widest of several such stretches. But to count as hyperbolic it has to be larger in size than ε₂ in both, and no such range is 0.05 eV wide. Within that stretch it comes nearest at 2.30 eV, where ε is −0.26 + 9.0i along a, 4.4 + 10i along b and −6.2 + 14i along c.", "The remaining notes are on the crystal's structure and ground state.", "Another structure of this formula, one from Alexandria in space group Pmm2, lies 12 meV per atom below the crystal."]}, "run_times": {"this_property": ["r²SCAN single point with independent-particle optics (6 atoms, 336 k-points, 84-point k-mesh for the optics, 106 bands, k·p interpolation between the k-points): 81 s on 4 vCPUs (AMD EPYC)."]}}